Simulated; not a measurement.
{"formula": "EuTl2", "space_group": "P6_3/mmc", "property": "phonon-limited electrical resistivity", "method": {"name": "Harmonic phonons and their coupling to each spin's electrons by linear response in PBEsol, without spin–orbit coupling, and then the Boltzmann equation with the spins held in the ground state's order, whose result our own script scales to the converged plasma energies", "program": "dft", "known_error": "It leaves out magnons and disorder of the spins, and in our tests it gave 0.24 to 0.79 times the measured resistivities of seven magnets that are ordered at 300 K, and Fe's current a polarisation of 21%, against 77% measured in a film (arXiv:2412.20531), but no crystal in those tests has f electrons among its bands."}, "notes": ["The mesh of phonons stands for a supercell 12 Å wide.", "The resistivity that is given without an axis is the inverse of the conductivity's mean over directions, any mean free path is a mean too, and each plasma energy a root mean square.", "Magnons and disorder of the spins are left out. They add to the resistivity and mix the two spins' currents, the more so the nearer the ordering temperature is, which isn't calculated here. PBEsol treats the f electrons of Eu as ordinary band electrons, which is wrong where they are nearly localised. Spin–orbit coupling, which mixes the spins, is left out too, and may matter with Tl.", "A magnet's phonons are interpolated plainly, with no correction from the mesh for the Fermi surface, which can put λ a fifth or more off.", "These numbers are for spins that are held in order, which can itself make directions differ. If the real crystal orders only below 300 K, or not at all, then at 300 K its current isn't polarised, and any disordered moments may scatter more than the phonons do.", "It's in PBEsol since we don't run r²SCAN's linear response on magnets.", "The remaining notes are on the crystal's structure and ground state.", "r²SCAN puts Eu's filled 4f levels too high, which narrows the gap of a compound of divalent Eu or closes it, and its volume can be 5% too small.", "r²SCAN can choose the wrong magnetic order in a metal."], "caution": "Some of these results are doubtful; see the notes after them.", "values": {"resistivity_300K_microohm_cm": 55, "resistivity_by_axis_300K_microohm_cm": {"a": 45, "b": 46, "c": 91}, "current_weighted_mean_free_path_300K_nm": 11, "size_of_the_currents_spin_polarisation_percent": 0, "carriers_by_spin": {"each": {"plasma_energy_eV": 1.3, "states_at_fermi_level_per_eV_per_atom": 0.15, "electron_phonon_coupling_lambda": 0.15, "transport_electron_phonon_coupling": 0.17}}}, "structure": {"cell": {"a": 5.083, "c": 8.076}, "sites": [["Eu", "2b", 0, 0, 0.25], ["Tl", "4f", "1/3", "2/3", 0.0487]], "relaxed_in": "r²SCAN", "starting_structure": "a measured one from the Crystallography Open Database"}, "ground_state": {"method": "r²SCAN", "program": "dft", "energy_above_hull_meV_per_atom": 0, "magnetic_order": "antiferromagnetic"}, "notes_on_the_results": {"notes": ["The ground state is a semimetal, whose bands overlap by under 0.5 eV, so the values depend strongly on where the functional puts the bands' edges. Two such crystals that we compared with measurements got only about a third of their measured resistivities.", "The values aren't for the structure given, but for the one to which it relaxes again in PBEsol, where its volume is 4.8% smaller and its cell's proportions change by 2%. The moments within its atoms' spheres are 1% below the ground state's.", "The two spins conduct alike along every direction, so the current isn't polarised.", "Any mean free path isn't scaled to the converged plasma energies, and its convergence wasn't checked. With an eighth of the points on the mesh for the Fermi surface, the resistivity differs by up to 8%. For any spin that carries much of the current, the full mesh's density of states is within 3% of the converged one. The phonons' own mesh wasn't refined. At q = (0, 0, 0.5), q = (0, 0.25, 0), q = (0, 0.25, 0.5), q = (0.5, 0, 0), q = (0.5, 0, 0.5) and q = (0.5, −0.25, 0.5) in the reciprocal axes of the cell that is given, where a distortion would double the magnetic cell, the phonons are merely interpolated, so an instability there could be missed.", "The remaining notes are on the crystal's structure and ground state.", "Learned potentials relaxed some other structures of this formula and put them higher, and DFT didn't calculate them, so one may still be lower.", "Spin–orbit coupling takes the ground state's density of states at the Fermi level from 0.20 to 0.26 per eV per atom."]}, "run_times": {"this_property": ["PBEsol single point (12 atoms, 24 k-points, spin-polarised): 12 s on 4 vCPUs (Intel Xeon).", "PBEsol single point (12 atoms, 280 k-points, spin-polarised): 7 s on 16 vCPUs (AMD EPYC).", "PBEsol relaxation (12 atoms, 120 k-points, spin-polarised, 5 steps): 10 s on 16 vCPUs (AMD EPYC).", "PBEsol DFPT electron–phonon coupling with its ground state and Boltzmann resistivity (12 atoms, 108 k-points, 4-point q-mesh, 2,048-point fine k- and q-mesh, spin-polarised): 51 min on 60 vCPUs (Intel Xeon).", "Together these used 51 vCPU-hours."]}}